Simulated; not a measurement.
{"formula": "Y2Ir2In", "space_group": "C2/c", "property": "optical response and colour of a metal", "method": {"name": "r²SCAN", "program": "dft", "known_error": "In our tests on 21 metals, its reflectance near 633 nm missed the measured one by 4 percentage points in the median, but by 19 to 28 in copper, TiN and AuAl₂, and in an earlier test by 38 in VN."}, "notes": ["The spectrum is that of independent particles, without local fields or spin–orbit coupling. The free electrons' damping isn't calculated, but taken as 0.1 eV. The transitions between bands are smeared by 0.1 eV, and their lifetimes, which would smooth peaks and dips, are left out.", "A reflectance is a flat surface's at normal incidence, and the colour is that of its mirror reflection in daylight. They and ε are means over polarisations. The film is free-standing and has that mean ε, and the sunlight is AM1.5G. The sphere is far smaller than the wavelength, and a value for a range is a mean over photon energy.", "The lowest plasmon is taken as the first energy at which ε₁ rises through zero with an ε₂ under 2, or under 5 if that zero is sharp. The strongest peak of energy loss can lie far higher. Over 8 eV ε₁ often grazes zero, so the plasmon can be many eV wide, and another zero could have counted. Its energy hasn't been tested against measurement."], "structure": {"cell": {"a": 10.177, "b": 5.476, "c": 8.151, "beta": 107.16}, "sites": [["Y", "8f", 0.145, 0.1587, 0.1469], ["Ir", "8f", 0.1426, 0.3455, 0.5125], ["In", "4e", 0, 0.6523, 0.25]], "relaxed_in": "r²SCAN", "starting_structure": "a calculated one from the Alexandria database"}, "values": {"unscreened_plasma_energy_of_free_electrons_eV": 2.72, "least_unscreened_plasma_energy_over_polarisations_eV": 2.23, "polarisation_of_plasmon_and_onset": "in the direction in which the crystal conducts best", "lowest_plasmon_eV": 12.71, "interband_onset_eV": null, "reflectance_percent": {"450 nm": 47, "550 nm": 49, "633 nm": 48, "650 nm": 48}, "permittivity_at_633_nm": {"ε1": 5.5, "ε2": 18}, "interband_ε2": {"0.5 eV": 50, "0.75 eV": 33, "1 eV": 27, "1.25 eV": 23, "1.5 eV": 21, "2 eV": 19, "3 eV": 15, "5 eV": 7.5}, "colour_CIELAB": {"L*": 75, "a*": 0, "b*": 1, "C*": 1}, "sunlight_absorbed_by_an_opaque_piece_percent": 48, "daylight_through_a_10_nm_film_percent": 25, "width_of_hyperbolic_range_eV": 0.0, "absorption_of_a_small_sphere_in_water_um2_per_um3": {"400 to 700 nm": 14, "700 to 1350 nm": 5.8}, "mean_interband_ε2_from_800_to_2500_nm": 29}, "ground_state": {"method": "r²SCAN", "program": "dft", "energy_above_hull_meV_per_atom": 0, "magnetic_order": "none"}, "notes_on_the_results": {"notes": ["The free electrons' plasma energy is 2.72 eV (3.2 nearly perpendicular to the ab plane, 2.6 along b and 2.2 at 5° from a). The plasmon is given for light polarised in the direction in which the crystal conducts best. That polarisation's ε₁ first rises through zero at 0.86 eV, but with an ε₂ of 25 that is too damped to count as a plasmon. The lowest zero that is sharp, or has little loss, is the plasmon at 12.71 eV.", "For light polarised in the direction in which the crystal conducts best, the ε₂ of the transitions between bands is already over 1 at 0.3 eV, the lowest energy that is looked at, so no onset is given. A clear window, in which it stays under 1 just above the plasmon, is looked for only where the plasmon lies under 5 eV.", "At 633 nm, depending on the polarisation, the reflectance runs from 46 to 51%, a contrast of 5 points.", "The absorption of a small sphere of it in water has no strong, clear peak between 0.5 and 5 eV, but rises to 60 μm² per μm³ by 5 eV. The sphere's plasmon needs ε₁ near −3.5 and a small ε₂.", "From 2.40 eV to 3.47 eV, ε₁ is negative for one polarisation and positive for another, and that is the widest of several such stretches. But to count as hyperbolic it has to be larger in size than ε₂ in both, and no such range is 0.05 eV wide. Within that stretch it comes nearest at 3.29 eV, where ε is −1.4 + 13i at 4° from c and 1.6 + 15i along b."]}, "run_times": {"this_property": ["r²SCAN single point with independent-particle optics (10 atoms, 300 k-points, 150-point k-mesh for the optics, 172 bands, k·p interpolation between the k-points): 42 s on 16 vCPUs (AMD EPYC)."]}}